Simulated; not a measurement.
{"formula": "ZrAuGaAl", "space_group": "Pmmm", "property": "relaxed structure and formation energy", "method": {"name": "r²SCAN", "program": "our DFT code", "known_error": "On alloys and other crystals with few anions or none in our tests, it missed measured formation enthalpies by 0.05 eV per atom and volumes by 1.5% on average. Its competing phases and elements may have used any of our builds. Put on one zero, their energies agreed within 0.13 meV per atom in nine of ten, but about one magnetic run in fifty ended in another state."}, "notes": ["A learned potential took the relaxation's first steps, and DFT finished it. No distortion of lower symmetry was looked for, except any that an order of spins or orbitals brings, so the crystal may be unstable against one.", "The values with spin–orbit coupling rest on a further run, with no atom moved. All the others leave it out. In our tests on six compounds, our DFT code and VASP differed by 0.01 eV per atom on average in the coupling's effect on the formation energy.", "The hull is built from a list of measured and predicted phases of these elements, in the same method. Most of those were relaxed by a learned potential and then loosely by DFT, which in a few left the potential's cell as it was.", "In our tests the cohesive energies of 22 transition metals missed by 0.4 eV per atom on average, and a compound carries its elements' errors in proportion.", "The states at the Fermi level are averaged over about 0.1 eV.", "Our list of phases has no other structure of this formula, so none was compared."], "structure": {"cell": {"a": 3.978, "b": 4.084, "c": 4.288}, "sites": [["Zr", "1a", 0, 0, 0], ["Au", "1g", 0, 0.5, 0.5], ["Ga", "1f", 0.5, 0.5, 0], ["Al", "1d", 0.5, 0, 0.5]], "relaxed_in": "r²SCAN", "before_relaxation": {"source": "a calculated one from the Alexandria database", "space_group": "Pmmm", "cell": {"a": 3.998, "b": 4.124, "c": 4.323}, "sites": [["Zr", "1a", 0, 0, 0], ["Au", "1g", 0, 0.5, 0.5], ["Ga", "1f", 0.5, 0.5, 0], ["Al", "1d", 0.5, 0, 0.5]]}}, "values": {"formation_energy_eV_per_atom": -0.579, "energy_above_hull_meV_per_atom": 46, "cohesive_energy_eV_per_atom": 4.47, "band_gap_eV": 0.0, "states_at_fermi_level_per_eV_per_atom": 0.38, "unenhanced_sommerfeld_coefficient_mJ_per_K2_per_mol_of_atoms": 0.89, "density_g_per_cm3": 9.17, "volume_Å3_per_atom": 17.42, "magnetic_order": "none", "formation_energy_with_spin_orbit_eV_per_atom": -0.595, "band_gap_with_spin_orbit_eV": 0.0, "states_at_fermi_level_with_spin_orbit_per_eV_per_atom": 0.38, "dimensions_of_bonding": 3, "is_polar": false, "nearest_neighbours_Å": {"Au–Al": 2.85, "Zr–Ga": 2.85}, "neighbours": {"Zr": "4 Ga at 2.85 Å, 4 Al at 2.92 Å and 4 Au at 2.96 Å [cuboctahedron]", "Au": "4 Al at 2.85 Å, 4 Ga at 2.92 Å and 4 Zr at 2.96 Å [cuboctahedron]", "Ga": "4 Zr at 2.85 Å, 4 Au at 2.92 Å and 4 Al at 2.96 Å [cuboctahedron]", "Al": "4 Au at 2.85 Å, 4 Zr at 2.92 Å and 4 Ga at 2.96 Å [cuboctahedron]"}, "shortest_distances_of_other_pairs_Å": {"Zr–Zr": 3.98, "Au–Au": 3.98, "Ga–Ga": 3.98, "Al–Al": 3.98}, "lowest_mixture_of_other_formulas": [{"formula": "ZrAuGa", "space_group": "P-6m2", "share_of_atoms": 0.409, "formation_energy_eV_per_atom": -0.68, "structure_is_from": "the Materials Project"}, {"formula": "AuAl2", "space_group": "Fm-3m", "share_of_atoms": 0.273, "formation_energy_eV_per_atom": -0.483, "structure_is_from": "the Materials Project"}, {"formula": "Zr3Ga5", "space_group": "Cmcm", "share_of_atoms": 0.182, "formation_energy_eV_per_atom": -0.673, "structure_is_from": "the Materials Project"}, {"formula": "Zr2AuAl3", "space_group": "R-3m", "share_of_atoms": 0.136, "formation_energy_eV_per_atom": -0.683, "structure_is_by_analogy": true}], "energy_above_that_mixture_meV_per_atom": 46}, "notes_on_the_results": {"notes": ["The formation energy is relative to ω-Zr (lower in r²SCAN than its usual form), fcc Au, α-Ga and fcc Al.", "No lower state came from starting with parallel or opposed spins."]}, "run_times": {"relaxation_and_ground_state": ["The learned potential PET-MAD, first guess at the structure, which DFT may not use (4 atoms): 11 s on 4 vCPUs (AMD EPYC).", "Our DFT code, r²SCAN single point, 9 runs: from 6 s (4 atoms, 432 k-points, light settings) to 16 s (8 atoms, 216 k-points, spin-polarised, light settings) on 4 vCPUs (AMD EPYC), summing to 98 s.", "Our DFT code, r²SCAN relaxation (4 atoms, 560 k-points, 5 steps): 17 s on 4 vCPUs (AMD EPYC).", "Our DFT code, r²SCAN relaxation (4 atoms, 2,904 k-points, 6 steps): 20 s on 16 vCPUs (AMD EPYC).", "Our DFT code, r²SCAN single point with band energies (4 atoms, 640 k-points, bands at 498 k-points): 13 s on 4 vCPUs (AMD EPYC).", "Our DFT code, r²SCAN single point with density of states (4 atoms, 2,000 k-points): 24 s on 4 vCPUs (AMD EPYC).", "Our DFT code, r²SCAN+SOC single point with density of states (4 atoms, 2,000 k-points): 20 s on 16 vCPUs (AMD EPYC).", "Together these used 22 vCPU-minutes."]}}